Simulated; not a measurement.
{"formula": "LaBiOS2", "space_group": "P4/nmm", "property": "infrared spectrum", "method": {"name": "r²SCAN+rVV10, from the harmonic vibrations at Γ and the Born charges, with the response to a field in r²SCAN", "program": "dft", "known_error": "In our tests of r²SCAN on 200 measured infrared and Raman lines of 41 crystals, half of the frequencies were within 1.6% and nine in ten within 7%, soft ones worst, but no intensity was compared with a measurement."}, "notes": ["By symmetry, the optical modes are 4A1g + B1g + 5Eg, seen in Raman spectra alone; and 4A2u + 4Eu, seen in infrared spectra alone.", "The lines are at their harmonic, transverse frequencies, and a negative one is imaginary. Stability away from Γ wasn't calculated. Only some are described one by one, mostly the strongest. Intensities are areas, averaged over directions and for a mole of the formula as it's written. A relative one has the largest as 100, and is null where symmetry forbids the line. Brackets give the direction of the field that is absorbed. Only the main shares of the kinetic energy are given. A line with no motion named may still stretch bonds.", "The remaining notes are on the crystal's structure and ground state.", "The ground state's two gaps alone don't show whether spin–orbit coupling has inverted the bands.", "Without spin–orbit coupling, the gap in r²SCAN+rVV10 of a compound of Pb, Bi or Po can be far wider than the real one, as it is in PbTe and Bi₂Te₃.", "With spin–orbit coupling a gap in r²SCAN+rVV10 is usually too narrow, unless the bands are inverted, so it needn't be nearer the real one than the gap without."], "caution": "Some of these results are doubtful; see the notes after them.", "values": {"infrared_active_lines": 8, "strongest_line_cm-1": null, "as_calculated_for_the_unstable_structure": {"strongest_line_cm-1": null, "its_intensity_km_per_mol": null, "total_intensity_km_per_mol": 6015, "highest_polar_longitudinal_frequency_cm-1": 549, "lines": [{"frequency_cm-1": -74, "symmetry": "Eu (⊥ c)", "relative_intensity": 100, "raman_active": false, "kinetic_energy": "S 85%, Bi 15%", "motion": "stretches Bi–S"}, {"frequency_cm-1": -68, "symmetry": "Eg", "relative_intensity": null, "raman_active": true, "kinetic_energy": "S 75%, Bi 25%", "motion": "stretches Bi–S"}, {"frequency_cm-1": 137, "symmetry": "A2u (∥ c)", "relative_intensity": 5, "raman_active": false, "kinetic_energy": "S 63%, Bi 29%"}, {"frequency_cm-1": 159, "symmetry": "Eu (⊥ c)", "relative_intensity": 6, "raman_active": false, "kinetic_energy": "S 89%"}, {"frequency_cm-1": 306, "symmetry": "Eu (⊥ c)", "relative_intensity": 41, "raman_active": false, "kinetic_energy": "O 91%", "motion": "stretches La–O"}, {"frequency_cm-1": 313, "symmetry": "A2u (∥ c)", "relative_intensity": 21, "raman_active": false, "kinetic_energy": "S 85%", "motion": "stretches Bi–S"}, {"frequency_cm-1": 505, "symmetry": "A2u (∥ c)", "relative_intensity": 17, "raman_active": false, "kinetic_energy": "O 83%", "motion": "stretches La–O"}], "all_absorbing_lines_cm-1": [-74, 40, 70, 137, 159, 306, 313, 505], "their_relative_intensities": [100, 1, 2, 5, 6, 41, 21, 17]}}, "structure": {"origin_choice": 2, "cell": {"a": 4.031, "c": 13.976}, "sites": [["La", "2c", 0.25, 0.25, 0.0895], ["Bi", "2c", 0.25, 0.25, 0.6303], ["O", "2a", 0.75, 0.25, 0], ["S", "2c", 0.25, 0.25, 0.3902], ["S", "2c", 0.25, 0.25, 0.8084]], "relaxed_in": "r²SCAN+rVV10", "starting_structure": "a calculated one from the Materials Project"}, "ground_state": {"method": "r²SCAN+rVV10", "program": "dft", "energy_above_hull_meV_per_atom": 0, "magnetic_order": "none"}, "notes_on_the_results": {"notes": ["The mode at 74i cm⁻¹ would give the strongest line if its frequency were real. No line or strength counts as a value, since the structure is unstable.", "The Born charges, as means over directions and each element's atoms, are 4.50 for La, 5.68 for Bi, −3.20 for O and −3.49 for S.", "An imaginary frequency means that in r²SCAN+rVV10 the crystal would distort along that vibration. Moving the atoms along the vibration at 74i cm⁻¹ would lower the space group to Aem2 or Pmn2_1, or further, depending on how its components are combined.", "Spin–orbit coupling more than halves the gap in r²SCAN+rVV10, so these values, which leave it out, may be far off.", "The remaining notes are on the crystal's structure and ground state.", "Learned potentials relaxed some other structures of this formula and put them higher, and DFT didn't calculate them, so one may still be lower."]}, "run_times": {"this_property": ["r²SCAN+rVV10 finite-difference Γ-point phonons with their ground state (10 atoms, 128 k-points): 1.8 min on 16 vCPUs (AMD EPYC).", "r²SCAN DFPT permittivity and Born charges with their ground state (10 atoms, 128 k-points, 672-point k-mesh for the field's response in a reduced basis): 2.9 min on 16 vCPUs (AMD EPYC).", "Together these used 74 vCPU-minutes."]}}